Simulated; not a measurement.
{"formula": "Mg2Sn", "space_group": "Fm-3m", "property": "the elastic constants, and the bulk, shear and Young's moduli, in HSE06+D3", "method": {"name": "small strains in HSE06, starting from the crystal as relaxed in HSE06+D3", "program": "dft", "run_in": "HSE06+D3", "as_run": ["The DFT code strained the relaxed crystal in HSE06+D3. Its stresses are corrected for a coarse k-mesh by runs of r²SCAN+rVV10."], "in_general": "The crystal is relaxed in HSE06, with D3 dispersion if its ground state is in HSE06+D3 or has layers, chains or molecules, and strained slightly along each independent direction, in its magnetic order. Each cell's atoms are relaxed on a coarse k-mesh, and r²SCAN's change of stress on a fine one corrects for that, except in magnetic, correlated or nearly gapless insulators. The moduli are Hill's means at 0 K. The DFT code relaxes the crystal and each strained cell's atoms, and gives the stresses. Our own scripts combine them and fit the constants."}, "notes": ["The DFT code strained the relaxed crystal in HSE06+D3. Its stresses are corrected for a coarse k-mesh by runs of r²SCAN+rVV10."], "values": {"bulk_modulus_in_HSE06+D3_in_GPa": 51, "shear_modulus_in_HSE06+D3_in_GPa": 39, "Young's_modulus_in_HSE06+D3_in_GPa": 93}, "structure": {"cell": {"a": 6.64}, "sites": [["Mg", "8c", 0.25, 0.25, 0.25], ["Sn", "4a", 0, 0, 0]], "relaxed_in": "HSE06+D3", "starting_structure": "a measured one from the Crystallography Open Database"}, "notes_on_the_results": {"notes": ["Elastic constants in GPa (atoms relaxed under strains of about 1%): C₁₁ = 94.9, C₁₂ = 29.6, C₄₄ = 43.7.", "A polycrystal, by Hill's mean: bulk modulus 51.4 GPa, shear modulus 38.9 GPa, Young's modulus 93.1 GPa, Poisson's ratio 0.20.", "Held at the hybrid's lattice and not its own, and with its atoms relaxed, r²SCAN+rVV10 gives a bulk modulus of 56.5 GPa and a shear modulus of 40.0 GPa."]}, "run_times": {"this_calculation": ["r²SCAN+rVV10 relaxation in a fixed cell for the elastic constants, 3 runs (3 atoms, 16×16×16 k-mesh): from 3 s (1 step) to 18 s (3 steps) on 16 vCPUs (AMD EPYC), summing to 33 s.", "HSE06+D3 relaxation in a fixed cell for the elastic constants, 2 runs (3 atoms, 5×5×5 k-mesh, 1 step): 6 to 9 s each on 16 vCPUs (AMD EPYC).", "r²SCAN+rVV10 single point for the elastic constants, 2 runs (3 atoms, 5×5×5 k-mesh): 3 s each on 4 vCPUs (AMD EPYC).", "r²SCAN+rVV10 single point for the elastic constants, 2 runs (3 atoms, 16×16×16 k-mesh): 6 s each on 16 vCPUs (AMD EPYC).", "Together these used 16 vCPU-minutes."]}}